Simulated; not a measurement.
{"formula": "MgSnAs2", "space_group": "I-42d", "property": "point defect", "of": {"defect": "Sm on Mg's site"}, "method": {"name": "HSE06 supercell at one k-point, with the atoms held where r²SCAN+rVV10 left them after a search in PBEsol, and corrected for its size, with the 4f electrons of Sm held in the core, as many as Sm³⁺ has", "program": "VASP 6.6.1, with our DFT code for the band gap and the permittivities, and pydefect 0.10.1 for the correction", "known_error": "This sort of defect wasn't checked systematically, but donors' levels deeper than 0.1 eV were 0.3 eV from measured ones on average, and anion vacancies' 0.5 eV; any level at which the 4f shell of Sm gains or loses an electron is missing, and so is any charge that needs one."}, "notes": ["Charges from +1 to −3 were calculated, in a supercell of 48 atoms whose images lie 11.3 Å apart. There, at one mean-value k-point, away from Γ, VASP relaxed 16 defect structures with PBEsol, and then, with r²SCAN+rVV10, the best at each charge that the defect held. A relaxation stops, often at its first step in the second functional, once it is predicted to gain under 4 meV more in the first or 8 meV in the second, and that gain is counted. One that runs out of steps may have up to 50 meV left. The size correction (after Kumagai and Oba) uses a static permittivity of 11.7 to 12.5 by axis.", "Only the nearest neighbours are listed, so longer bonds may be left out.", "A shallow level's depth isn't the hybrid's own, since the model takes its mass and permittivity from the study in r²SCAN."], "caution": "Some of these results are doubtful; see the notes after them.", "structure": {"cell": {"a": 6.072, "c": 11.871}, "sites": [["Mg", "4a", 0, 0, 0], ["Sn", "4b", 0, 0, 0.5], ["As", "8d", 0.2499, 0.25, 0.125]], "relaxed_in": "r²SCAN+rVV10", "starting_structure": "a calculated one from the Materials Project"}, "values": {"host_band_gap_eV": 1.3, "stable_charges": [1, 0], "transition_levels": [{"charges": "+1/0", "above_valence_band_eV": 1.29, "below_conduction_band_eV": 0.01, "kind": "shallow donor"}]}, "ground_state": {"method": "r²SCAN+rVV10", "program": "our DFT code", "energy_above_hull_meV_per_atom": 0, "magnetic_order": "none"}, "notes_on_the_results": {"notes": ["VASP then ran HSE06 on two of the defect's structures and on the perfect cell, with the atoms held. Those are the states that were stable in r²SCAN or might become so, and the hybrid hasn't tested any other charge. The valence-band top is the perfect cell's highest level, moved by r²SCAN's step from its k-point to the true top, and the gap of 1.3 eV is HSE06's by our DFT code. These values leave out spin–orbit coupling, which narrows the ground state's gap by 0.07 eV.", "As the Fermi level rises through the gap, the defect's charge goes from +1 to 0. (+1/0) is shallow: no deeper state of its electron was found, and a hydrogen-like model with a calculated band mass of 0.11 free-electron masses binds it by roughly 0.011 eV. No negative state was found to be stable in the gap.", "Counting from the valence-band top, the study from r²SCAN+rVV10's energies, in the same gap, has (+1/0) shallow, about 0.011 eV from the conduction-band bottom by a hydrogen-like model.", "At a charge of +1, it has 4 As at 2.80 Å, where Mg had 4 As at 2.61 Å.", "At a charge of −3 at least one starting structure didn't settle, or rearranged the whole cell, and is left out. The 4f electrons of Sm are held in the core, so any band edge, level or trapping that they would bring is left out.", "The remaining notes are on the crystal's structure and ground state.", "At its size, the gap in r²SCAN+rVV10 is typically 20 to 40% too narrow, by our tests, and can be under half the real one."]}, "run_times": {"this_property": ["Our DFT code, r²SCAN single point, 2 runs (8 atoms): 5 s (75 k-points) and 12 s (200 k-points) on 4 vCPUs.", "Our DFT code, r²SCAN single point with band energies, 3 runs (8 atoms): from 8 s (5×5×5 k-mesh, bands at 4 k-points) to 23 s (75 k-points, bands at 49 k-points) on 4 vCPUs, summing to 48 s.", "Our DFT code, HSE06 single point with band energies (8 atoms, 75 k-points, bands at 2 k-points): 52 s on 16 vCPUs (AMD EPYC).", "Our DFT code, r²SCAN DFPT Γ-point phonons, permittivity and Born charges with their ground state (8 atoms, 5×5×5 k-mesh, 9×9×9 k-mesh for the density and further k-points of its own for the field's response): 73 s on 16 vCPUs (AMD EPYC).", "pydefect, finite-size charge corrections, 24 runs: 2 to 3 s each on 4 vCPUs, summing to 51 s.", "Its runs, timed or not, include those on the perfect crystal, and the semilocal search for the defect's structures."]}}